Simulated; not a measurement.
{"formula": "Pb2ZrTiO6", "space_group": "R3m", "property": "a dopant's or impurity's charge states, levels and formation energy", "of": {"defect": "Ag on Ti's site"}, "series": ["Guests on Ti's site in Pb2ZrTiO6 (R3m)", "Ag on Ti's site in different crystals"], "results": {"r²SCAN": {"method": {"name": "r²SCAN supercell at one k-point, searched from several starting structures in PBEsol, corrected for its size, and set against HSE06's band edges, with the energies of the states that are stable or nearly so from a larger supercell of 130 atoms", "program": "VASP 6.6.1 for the supercells and the alignment of the band edges, and our DFT code for the host's permittivities, gap in HSE06 and competing phases, with our own scripts for the search, the relaxations and the size correction", "known_error": "As it's run here, against 33 measured levels of 4d and 5d metals on a site (21 in Si or Ge), this method was 0.18 eV off on average, or 14% of the gap (35% at worst), and mostly too high, where guessing mid-gap is 26% off. Any that it didn't find in the gap (5) count as at its edge. That passed our mark. The tests of the method as it's run here weren't blind: the calculation, and our rules for which values count, were refined after results on those cases had been seen, though nothing was fitted to them. Formation energies were checked only for 8 interstitial 3d metals in Si, and were 0.43 eV (16%) from measured ones on average, and mostly too low.", "formation_energies": "They are VASP's, all lowered by 0.04 eV, which is our DFT code's difference from it on single points at a charge of −3, each with its own elements. That is because VASP's PAW files here are lighter. At a charge of 0 the shifted energy still lies about 0.13 eV below our DFT code's."}, "values": {"host_band_gap_in_HSE06_eV": 3.88, "stable_charges": [1, 0, -1, -2, -3], "transition_levels": [{"charges": "+1/0", "above_valence_band_eV": 0.6, "below_conduction_band_eV": 3.28}, {"charges": "0/-1", "above_valence_band_eV": 0.75, "below_conduction_band_eV": 3.13}, {"charges": "-1/-2", "above_valence_band_eV": 1.41, "below_conduction_band_eV": 2.47}, {"charges": "-2/-3", "above_valence_band_eV": 1.62, "below_conduction_band_eV": 2.26}], "formation_energy_with_fermi_level_at_valence_band_top_eV": {"+1": 2.92, "0": 3.52, "-1": 4.27, "-2": 5.68, "-3": 7.29}, "formation_energy_with_fermi_level_in_mid_gap_eV": 1.48, "growth_for_these_energies": {"favours_the_defect": "most", "chemical_potentials_from_elements_at_0_K_eV": {"Ag": 0.0, "Ti": -8.05}, "in_equilibrium_with": ["the phases into which the crystal would decompose, in its place", "elemental Ag", "O₂ gas at 1000 K and 1 bar", "solid PbO from the Materials Project", "solid PbTiO₃ from the Materials Project"]}, "unpaired_electrons": {"+1": 0, "0": 1, "-1": null, "-2": 1, "-3": 0}, "capture_of_a_carrier": {"charge_before": -2, "captures": "electron", "zero_phonon_line_eV": 2.26, "relaxation_energy_eV": 1.12, "mean_phonon_energy_meV": null, "huang_rhys_factor": null, "classical_barrier_to_nonradiative_capture_eV": null, "emission_peak_if_radiative_eV": 1.14, "emission_width_at_300_K_eV": null}}, "bader_charges": {"method": "Bader's partition of r²SCAN's density in our DFT code, on VASP's structures and spins, in units of e. They are usually much smaller than formal charges.", "by_the_cell's_charge": {"+1": {"guest": 1.6, "atom_that_it_replaces": 2.35, "nearest_neighbours": [{"element": "O", "count": 6, "mean_charge": -1.1, "in_the_perfect_crystal": -1.3}]}, "0": {"guest": 1.45, "atom_that_it_replaces": 2.35, "nearest_neighbours": [{"element": "O", "count": 6, "mean_charge": -1.16, "in_the_perfect_crystal": -1.3}]}, "−1": {"guest": 1.29, "atom_that_it_replaces": 2.35, "nearest_neighbours": [{"element": "O", "count": 6, "mean_charge": -1.22, "in_the_perfect_crystal": -1.3}]}, "−2": {"guest": 1.04, "atom_that_it_replaces": 2.35, "nearest_neighbours": [{"element": "O", "count": 6, "mean_charge": -1.26, "in_the_perfect_crystal": -1.3}]}, "−3": {"guest": 0.61, "atom_that_it_replaces": 2.35, "nearest_neighbours": [{"element": "O", "count": 4, "mean_charge": -1.27, "in_the_perfect_crystal": -1.29}]}}}, "second_code": {"method": "Our DFT code repeated the stable states in r²SCAN as single points on VASP's structures and spins, with its own PAW files and its own energies of the elements. It then searched each for a lower electronic state, with the spin free and the atoms held. The structures, the band edges, any change in a larger supercell and any hydrogen-like estimate are taken from the first calculation, so those aren't checked.", "levels_above_valence_band": {"(+1/0)": {"VASP_eV": 0.6, "dft_eV": 0.6, "difference_as_percent_of_the_gap": 0.2}, "(0/−1)": {"VASP_eV": 0.75, "dft_eV": 0.73, "difference_as_percent_of_the_gap": -0.4}, "(−1/−2)": {"VASP_eV": 1.41, "dft_eV": 1.36, "difference_as_percent_of_the_gap": -1.1}, "(−2/−3)": {"VASP_eV": 1.62, "dft_eV": 1.55, "difference_as_percent_of_the_gap": -1.8}}, "formation_energy_from_the_elements_in_mid_gap": {"VASP_eV": 9.57, "dft_eV": 9.53, "difference_as_percent": -0.4}, "search_by_charge": {"+1": "It found no state more than 0.05 eV lower.", "0": "It found no state more than 0.05 eV lower.", "−1": "It found no state more than 0.05 eV lower.", "−2": "It found no state more than 0.05 eV lower.", "−3": "It found no state more than 0.05 eV lower."}}, "g0w0": {"method": "Our DFT code ran G₀W₀ from r²SCAN, without spin–orbit coupling, on the host's own cell, with a k-mesh of 4×4×4, and on the defect's closed shells, with the supercell's 60 sites and one k-point. A closed shell's quasiparticle gives the level with the atoms held, and our own code corrects that for the cell's size, taking its charge as a point. VASP's energy of the relaxation that follows is added where an electron leaves, and subtracted where one arrives. A level that takes several electrons at once is the mean of its steps. These levels weren't converged in the cell's size or checked against measurements, and a d or f level can depend strongly on the functional from which G₀W₀ starts.", "host's_gap_eV": 4.11, "levels": {"(+1/0)": {"r²SCAN's_level_as_percent_of_HSE06's_gap": 15, "G₀W₀'s_level_above_its_valence_band_eV": 0.63, "as_percent_of_its_gap": 15, "steps": [{"from_charge": 1, "to_charge": 0, "G₀W₀'s_level_with_the_atoms_held_eV": 1.49, "r²SCAN's_relaxation_energy_eV": 0.8, "change_in_a_larger_supercell_eV": -0.06}]}, "(−2/−3)": {"r²SCAN's_level_as_percent_of_HSE06's_gap": 42, "G₀W₀'s_level_above_its_valence_band_eV": 1.52, "as_percent_of_its_gap": 37, "steps": [{"from_charge": -3, "to_charge": -2, "G₀W₀'s_level_with_the_atoms_held_eV": 0.65, "r²SCAN's_relaxation_energy_eV": 0.87}]}}}}, "HSE06": {"method": {"name": "HSE06 supercell at one k-point, with the atoms relaxed from where r²SCAN left them after a search in PBEsol, and also from where the other hybrid did, and corrected for its size, with r²SCAN's changes of energy in a larger supercell of 130 atoms", "program": "Our DFT code, after the semilocal runs in VASP 6.6.1, with our own scripts for the search, the relaxations and the size correction", "known_error": "As it's run here, against 33 measured levels of 4d and 5d metals on a site (21 in Si or Ge), this method was 0.12 eV off on average, or 10% of the gap (32% at worst), and mostly too high, where guessing mid-gap is 26% off. Any that it didn't find in the gap (6) count as at its edge. That passed our mark. The tests of the method as it's run here weren't blind: the calculation, and our rules for which values count, were refined after results on those cases had been seen, though nothing was fitted to them."}, "values": {"host_band_gap_eV": 3.92, "stable_charges": [1, 0, -1, -2, -3], "transition_levels": [{"charges": "+1/0", "above_valence_band_eV": 0.3, "below_conduction_band_eV": 3.62}, {"charges": "0/-1", "above_valence_band_eV": 0.42, "below_conduction_band_eV": 3.5}, {"charges": "-1/-2", "above_valence_band_eV": 1.08, "below_conduction_band_eV": 2.84}, {"charges": "-2/-3", "above_valence_band_eV": 1.28, "below_conduction_band_eV": 2.63}], "capture_of_a_carrier": {"charge_before": -2, "captures": "electron", "zero_phonon_line_eV": 2.63, "relaxation_energy_eV": 1.52, "mean_phonon_energy_meV": 55, "huang_rhys_factor": null, "classical_barrier_to_nonradiative_capture_eV": 0.21, "emission_peak_if_radiative_eV": 1.12, "emission_width_at_300_K_eV": 0.77}}}, "DD-RSH-CAM": {"method": {"name": "DD-RSH-CAM supercell at one k-point, with the atoms relaxed from where r²SCAN left them after a search in PBEsol, and also from where the other hybrid did, and corrected for its size, with r²SCAN's changes of energy in a larger supercell of 130 atoms", "program": "Our DFT code, after the semilocal runs in VASP 6.6.1, with our own scripts for the search, the relaxations and the size correction", "known_error": "As it's run here, against 31 measured levels of 4d and 5d metals on a site (21 in Si or Ge), this method was 0.17 eV off on average, or 13% of the gap (32% at worst), and mostly too high, where guessing mid-gap is 25% off. Any that it didn't find in the gap (6) count as at its edge. That passed our mark. It gave no value for 2 more. The tests of the method as it's run here weren't blind: the calculation, and our rules for which values count, were refined after results on those cases had been seen, though nothing was fitted to them."}, "values": {"host_band_gap_eV": 4.42, "stable_charges": [1, -1, -2, -3], "further_charges_may_be_stable": true, "transition_levels": [{"charges": "+1/-1", "above_valence_band_eV": 0.24, "below_conduction_band_eV": 4.18}, {"charges": "-1/-2", "above_valence_band_eV": 1.14, "below_conduction_band_eV": 3.27}, {"charges": "-2/-3", "above_valence_band_eV": 1.42, "below_conduction_band_eV": 3.0}], "capture_of_a_carrier": {"charge_before": -2, "captures": "electron", "zero_phonon_line_eV": 3.0, "relaxation_energy_eV": 1.5, "mean_phonon_energy_meV": 57, "huang_rhys_factor": null, "classical_barrier_to_nonradiative_capture_eV": 0.38, "emission_peak_if_radiative_eV": 1.51, "emission_width_at_300_K_eV": 0.77}}}}, "formation_energy_from_the_elements_in_mid_gap": {"about": "The guest comes from its element at 0 K, and any atom that it replaces returns to its own, so no compound limits their chemical potentials. The Fermi level is in the middle of HSE06's gap, and each method has its own lowest charge there. The elements have r²SCAN's structures and magnetic orders in each method, but for weak moments and moves worth under 0.05 eV, and any change that r²SCAN found in a larger supercell is added in each. Unless it's noted otherwise, the r²SCAN and rev-vdW-DF2 values are VASP's, shifted by our DFT code's difference from it on single points in r²SCAN. The HSE06 value comes from the same code and supercells as its levels, with no dispersion forces. The rev-vdW-DF2 value comes from single points in VASP on r²SCAN's structures and spins, at each charge within 0.5 eV of the lowest in r²SCAN. HSE06's and rev-vdW-DF2's formation energies haven't been checked against measurements. HSE06's value rests on elemental Ti, and a hybrid is poorly suited to a metal with partly filled d bands.", "r²SCAN": {"program": "VASP, shifted towards our DFT code", "charge": -3, "energy_eV": 9.53}, "HSE06": {"program": "our DFT code", "charge": -3, "energy_eV": 9.47, "by_charge_with_fermi_level_at_valence_band_top_eV": {"+1": 12.27, "0": 12.57, "−1": 12.99, "−2": 14.07, "−3": 15.35}}, "rev-vdW-DF2": {"program": "VASP, shifted towards our DFT code", "charge": -3, "energy_eV": 8.93}, "agreement": {"on_the_sign": "they agree", "spread_eV": 0.6, "spread_as_percent_of_the_mean_size": 6}}, "explaining_quantities": {"about": "These are for the first supercell, and the charges that came out stable, except those whose energy is only an estimate. Each functional relaxes from the last one's structure, and stops once it's predicted to gain under 8 meV more (16 in r²SCAN, after its first step), so distances may be a few hundredths of an Å off its own minimum, or still the last one's. One k-point can split bonds that should be equal, by as much as 6% for a soft centre in a narrow gap, and so a splitting of that size doesn't show a real distortion. A guest's move off its site may be false too. Orbitals are Kohn–Sham ones at the supercell's one k-point, which misses the band edges, and count from that functional's own valence-band top with no correction for the cell's charge, so they aren't transition levels. The nearest atoms needn't all be bonded.", "host_band_edges_on_r²SCAN's_structure_with_the_mean_potentials_aligned": {"r²SCAN": {"valence_band_top_eV": 0.0, "conduction_band_bottom_eV": 2.99}, "HSE06": {"valence_band_top_eV": -0.43, "conduction_band_bottom_eV": 3.45}}, "host_static_permittivity_in_r²SCAN_principal_values": [30.0, 177.4, 177.4], "r²SCAN": {"moments_and_shares": "within VASP's atomic spheres", "nearest_atoms_of_the_replaced_atom_Å": {"O": [1.9, 1.9, 1.9, 2.07, 2.07, 2.07]}, "by_charge": {"+1": {"nearest_atoms_Å": {"O": [2.0, 2.01, 2.01, 2.01, 2.02, 2.03]}, "guest_off_its_site_Å": 0.14, "largest_move_of_a_host_atom_Å": 0.34, "the_cell's_moment_μB": 0, "highest_filled_orbital": {"eV": -0.15, "percent_on_the_guest": 1}, "lowest_empty_orbital": {"eV": 0.57, "percent_on_the_guest": 35}}, "0": {"nearest_atoms_Å": {"O": [2.01, 2.02, 2.03, 2.03, 2.17, 2.19]}, "guest_off_its_site_Å": 0.12, "largest_move_of_a_host_atom_Å": 0.42, "the_cell's_moment_μB": 1, "moment_on_the_guest_μB": 0.33, "highest_filled_orbital": {"eV": -0.04, "percent_on_the_guest": 27}, "lowest_empty_orbital": {"eV": 0.69, "percent_on_the_guest": 38}}, "-1": {"is_settled": false, "nearest_atoms_Å": {"O": [2.12, 2.12, 2.13, 2.14, 2.15, 2.15]}, "guest_off_its_site_Å": 0.09, "largest_move_of_a_host_atom_Å": 0.37, "the_cell's_moment_μB": 2, "moment_on_the_guest_μB": 0.79, "highest_filled_orbital": {"eV": 0.09, "percent_on_the_guest": 31}, "lowest_empty_orbital": {"eV": 1.16, "percent_on_the_guest": 44}}, "-2": {"nearest_atoms_Å": {"O": [2.12, 2.13, 2.18, 2.2, 2.3, 2.38]}, "guest_off_its_site_Å": 0.04, "largest_move_of_a_host_atom_Å": 0.59, "the_cell's_moment_μB": 1, "moment_on_the_guest_μB": 0.49, "highest_filled_orbital": {"eV": 0.65, "percent_on_the_guest": 49}, "lowest_empty_orbital": {"eV": 1.44, "percent_on_the_guest": 53}}, "-3": {"nearest_atoms_Å": {"O": [2.08, 2.08, 2.45, 2.45, 2.88, 2.9]}, "guest_off_its_site_Å": 0.77, "largest_move_of_a_host_atom_Å": 0.72, "the_cell's_moment_μB": 0, "highest_filled_orbital": {"eV": 0.77, "percent_on_the_guest": 50}, "lowest_empty_orbital": {"eV": 3.16, "percent_on_the_guest": 0}}}}, "HSE06": {"moments_and_shares": "Hirshfeld's and Voronoi's, in our DFT code", "nearest_atoms_of_the_replaced_atom_Å": {"O": [1.88, 1.88, 1.89, 2.09, 2.09, 2.09]}, "by_charge": {"+1": {"nearest_atoms_Å": {"O": [1.99, 1.99]}, "guest_off_its_site_Å": 0.17, "largest_move_of_a_host_atom_Å": 0.21, "the_cell's_moment_μB": 0, "highest_filled_orbital": {"eV": -0.26, "percent_on_the_guest": 0}, "lowest_empty_orbital": {"eV": 1.36, "percent_on_the_guest": 32}}, "0": {"nearest_atoms_Å": {"O": [1.99, 2.0, 2.0, 2.01, 2.15, 2.16]}, "guest_off_its_site_Å": 0.15, "largest_move_of_a_host_atom_Å": 0.28, "the_cell's_moment_μB": 1, "moment_on_the_guest_μB": 0.35, "highest_filled_orbital": {"eV": -0.25, "percent_on_the_guest": 0}, "lowest_empty_orbital": {"eV": 1.46, "percent_on_the_guest": 35}}, "-1": {"nearest_atoms_Å": {"O": [2.11, 2.11, 2.11, 2.12, 2.13, 2.13]}, "guest_off_its_site_Å": 0.11, "largest_move_of_a_host_atom_Å": 0.28, "the_cell's_moment_μB": 2, "moment_on_the_guest_μB": 0.86, "highest_filled_orbital": {"eV": -0.23, "percent_on_the_guest": 1}, "lowest_empty_orbital": {"percent_on_the_guest": 42}}, "-2": {"nearest_atoms_Å": {"O": [2.11, 2.12, 2.16, 2.2, 2.29, 2.38]}, "guest_off_its_site_Å": 0.05, "largest_move_of_a_host_atom_Å": 0.54, "the_cell's_moment_μB": 1, "moment_on_the_guest_μB": 0.54, "highest_filled_orbital": {"eV": 0.17, "percent_on_the_guest": 35}, "lowest_empty_orbital": {"eV": 2.44, "percent_on_the_guest": 52}}, "-3": {"nearest_atoms_Å": {"O": [2.09, 2.09, 2.43, 2.44, 2.84, 2.88]}, "guest_off_its_site_Å": 0.7, "largest_move_of_a_host_atom_Å": 0.69, "the_cell's_moment_μB": 0, "highest_filled_orbital": {"eV": 0.45, "percent_on_the_guest": 43}, "lowest_empty_orbital": {"eV": 4.12, "percent_on_the_guest": 0}}}}, "DD-RSH-CAM": {"moments_and_shares": "Hirshfeld's and Voronoi's, in our DFT code", "nearest_atoms_of_the_replaced_atom_Å": {"O": [1.88, 1.88, 1.88, 2.09, 2.09, 2.1]}, "by_charge": {"-1": {"nearest_atoms_Å": {"O": [2.1, 2.11, 2.11, 2.13, 2.13, 2.14]}, "guest_off_its_site_Å": 0.1, "largest_move_of_a_host_atom_Å": 0.21, "the_cell's_moment_μB": 2, "moment_on_the_guest_μB": 0.88, "highest_filled_orbital": {"eV": -0.28, "percent_on_the_guest": 0}, "lowest_empty_orbital": {"eV": 2.49, "percent_on_the_guest": 43}}, "-2": {"nearest_atoms_Å": {"O": [2.1, 2.12, 2.16, 2.22, 2.28, 2.38]}, "guest_off_its_site_Å": 0.02, "largest_move_of_a_host_atom_Å": 0.47, "the_cell's_moment_μB": 1, "moment_on_the_guest_μB": 0.58, "highest_filled_orbital": {"eV": -0.21, "percent_on_the_guest": 10}, "lowest_empty_orbital": {"eV": 3.05, "percent_on_the_guest": 55}}, "-3": {"nearest_atoms_Å": {"O": [2.12, 2.13, 2.35, 2.4, 2.73, 2.75]}, "guest_off_its_site_Å": 0.55, "largest_move_of_a_host_atom_Å": 0.64, "the_cell's_moment_μB": 0, "highest_filled_orbital": {"eV": 0.16, "percent_on_the_guest": 41}, "lowest_empty_orbital": {"eV": 4.79, "percent_on_the_guest": 0}}}}}, "structure": {"host": {"relaxed_in": "r²SCAN", "relaxed_by": "our DFT code", "cell": {"a": 5.734, "c": 14.243}, "sites": [["Pb", "3a", 0, 0, 0], ["Pb", "3a", 0, 0, 0.4975], ["Zr", "3a", 0, 0, 0.7297], ["Ti", "3a", 0, 0, 0.2297], ["O", "9b", 0.1667, 0.8333, 0.2936], ["O", "9b", 0.1768, 0.8232, 0.7988]], "starting_structure": "a calculated one from the Materials Project"}, "defect_in_r²SCAN": {"supercell_vectors_Å": [[5.734, -6.621, -4.748], [-2.867, 8.276, -4.748], [5.734, 6.621, 4.748]], "the_16_nearest_atoms_from_the_guest_by_charge_Å": {"+1": [["O", 0.23, 1.65, 1.11], ["O", -1.6, -0.63, 1.04], ["O", 1.55, 0.58, -1.14], ["O", -0.25, -1.52, -1.29], ["O", 1.3, -1.1, 1.08], ["O", -1.18, 1.04, -1.28], ["Pb", -0.09, -0.01, -3.33], ["Pb", 2.88, -1.67, -0.84], ["Pb", -0.09, 3.34, -0.87], ["Pb", -2.94, -1.67, -0.87], ["Pb", 2.81, 1.65, 1.54], ["Pb", 0.13, -3.29, 1.54], ["Pb", -2.87, 1.65, 1.56], ["Pb", 0.12, -0.02, 3.89], ["Zr", 2.89, 1.67, -2.28], ["Zr", 0.0, -3.36, -2.26]], "0": [["O", 1.33, -1.07, 1.07], ["O", 0.27, 1.7, 1.06], ["O", -1.2, 1.01, -1.28], ["O", -0.25, -1.59, -1.24], ["O", -1.76, -0.63, 1.09], ["O", 1.6, 0.5, -1.41], ["Pb", 0.12, 0.03, -3.28], ["Pb", 2.83, -1.67, -0.89], ["Pb", -2.9, -1.63, -0.84], ["Pb", 0.06, 3.37, -0.87], ["Pb", -2.86, 1.6, 1.52], ["Pb", 2.81, 1.68, 1.53], ["Pb", 0.07, -3.29, 1.52], ["Pb", 0.09, 0.01, 3.86], ["Zr", -2.87, 1.68, -2.28], ["Zr", 0.0, -3.35, -2.28]], "-1, not settled": [["O", 0.28, 1.81, 1.07], ["O", -1.72, -0.65, 1.07], ["O", 1.42, -1.18, 1.06], ["O", -1.23, 1.07, -1.39], ["O", -0.31, -1.62, -1.38], ["O", 1.57, 0.52, -1.38], ["Pb", 0.02, 0.0, -3.25], ["Pb", 2.81, -1.66, -0.88], ["Pb", -2.85, -1.62, -0.88], ["Pb", 0.03, 3.3, -0.87], ["Pb", 0.08, -3.25, 1.49], ["Pb", 2.78, 1.67, 1.5], ["Pb", -2.84, 1.6, 1.51], ["Pb", 0.06, -0.01, 3.85], ["Zr", -2.89, 1.7, -2.32], ["Zr", 0.0, -3.37, -2.32]], "-2": [["O", 0.31, 1.83, 1.02], ["O", 1.42, -1.23, 1.0], ["O", -1.2, 1.08, -1.46], ["O", -0.33, -1.65, -1.42], ["O", -1.96, -0.66, 1.01], ["O", 1.69, 0.4, -1.63], ["Pb", 0.07, -0.02, -3.26], ["Pb", 2.77, -1.65, -0.97], ["Pb", -2.81, -1.61, -0.93], ["Pb", 0.04, 3.28, -0.93], ["Pb", 2.77, 1.68, 1.43], ["Pb", -2.85, 1.56, 1.43], ["Pb", 0.09, -3.27, 1.42], ["Pb", 0.08, -0.02, 3.77], ["Zr", -2.87, 1.68, -2.37], ["Zr", -0.02, 3.31, 2.42]], "-3": [["O", -0.85, 1.87, 0.28], ["O", 1.07, -1.76, 0.3], ["O", -2.26, -0.84, 0.4], ["O", 1.17, 0.27, -2.14], ["O", -1.83, 0.63, -2.13], ["O", -0.69, -1.91, -2.06], ["Pb", 2.59, 1.45, 0.82], ["Pb", -0.38, -0.17, 3.17], ["Pb", 2.35, -1.82, -1.62], ["Pb", -3.09, 1.36, 0.73], ["Pb", -0.58, 3.04, -1.67], ["O", 2.26, -0.19, 2.79], ["Zr", 2.49, -1.91, 1.77], ["Pb", -0.37, -3.52, 0.76], ["Zr", -0.41, 3.16, 1.81], ["O", 1.13, 2.25, 2.73]]}}}, "notes": {"on all the methods": ["Charges from +1 to −3 were calculated, in a supercell of 60 atoms whose images lie 10.0 Å apart. There, at one mean-value k-point, away from Γ, VASP relaxed 124 defect structures with PBEsol, and then, with r²SCAN, the best at each charge that the defect held. A relaxation stops, often at its first step in the second functional, once it is predicted to gain under 4 meV more in the first or 8 meV in the second (16 after its first step), and that gain is counted. One that runs out of steps may have up to 50 meV left. The size correction (after Kumagai and Oba) uses a static permittivity of 30 to 177 by axis. Of the structures in PBEsol, 60 began from random distortions, at charges of +1, 0, −1, −2 and −3. Where PBEsol left other forms near the best there, the lowest few were relaxed in r²SCAN too. Next, four in PBEsol began from the best structure of a nearby charge. Last, at +1 and 0, 30 in PBEsol began with two of the host's O atoms joined. That stage found no clearly lower state that is counted. Since the first supercell's size can decide between close structures, six more of them, at charges of +1, 0, −1, −2 and −3, were relaxed in r²SCAN in a larger one too. No clearly lower state came of that.", "Only the nearest neighbours are listed, so longer bonds may be left out.", "Every value leaves out spin–orbit coupling, which in r²SCAN narrows the host's gap by 0.03 eV (1%).", "The host was relaxed with its symmetry kept. On a coarser k-mesh that both codes took, VASP's gap with the supercell's PAW files differs from our DFT code's in HSE06 by −0.056 eV (−1.4%), and in DD-RSH-CAM by +0.013 eV (+0.3%). The conduction-band bottom is set by our DFT code's gap, so depths below it from VASP's cells would change by as much against VASP's own.", "DD-RSH-CAM's share of exact exchange comes from the electronic permittivity in r²SCAN, and wasn't made self-consistent. Fitted to the screening in the random-phase approximation on r²SCAN's bands, its inverse range is 1.40 Å⁻¹.", "The search can still miss a lower structure. In 91 settled defects of a random sample, twelve further random starting structures at each charge that they held lowered the least energy at some Fermi level by over 0.1 eV in 11, in r²SCAN's first supercell. The median of those falls was 0.4 eV (17% of the gap), and the largest 1.9 eV. Counting unstable charges too, 27 of 424 states fell by over 0.1 eV. This record's values include no such further random structures.", "To scale any error here, 0.1 eV is 2.6% of this crystal's gap in HSE06. The tests and other runs of ours that the methods' notes cite mostly used earlier builds of the programs."], "on r²SCAN": ["Aligned by the mean electrostatic potential, HSE06's valence-band top lies 0.43 eV below r²SCAN's, and its conduction-band bottom 0.46 eV above r²SCAN's, whose gap is 2.99 eV with the supercell's settings. Unless it is said below, a deep level stays put while those edges move, so its depth changes by that edge's shift.", "With r²SCAN, VASP also relaxed the states that are stable or nearly so in a larger supercell, of 130 atoms whose images lie 12.8 Å apart, and corrected them likewise. That changed their energies by +0.01 eV at +1, −0.05 eV at 0, −0.10 eV at −1, −0.07 eV at −2 and −0.07 eV at −3. The results include those changes, while the structures and the relaxation that follows a capture are the first cell's. Any other charge takes the change of the nearest one that was repeated. Counting from the valence-band top, the first cell alone gave (+1/0) at 0.65 eV; (0/−1) at 0.80 eV; (−1/−2) at 1.38 eV; (−2/−3) at 1.62 eV.", "At a charge of −3, it has 4 O at 2.08 to 2.45 Å, where Ti had 6 O at 1.89 to 2.09 Å (of which 2 O are now 2.89 Å away), and lies 0.8 Å off the site, and 2 O atoms have moved 0.6 to 0.7 Å off their sites. At a charge of −2, with one unpaired electron and 48% of the atoms' spin on one Ag, it has 6 O at 2.12 to 2.38 Å, where Ti had 6 O at 1.89 to 2.09 Å. At a charge of −1, with two unpaired electrons and 40% of the atoms' spin on one Ag, it has 6 O at 2.12 to 2.15 Å, where Ti had 6 O at 1.89 to 2.09 Å. At a charge of 0, with one unpaired electron and 74% of the atoms' spin on one Ag and two O, it has 6 O at 2.01 to 2.19 Å, where Ti had 6 O at 1.89 to 2.09 Å. At a charge of +1, it has 6 O at 2.01 Å, where Ti had 6 O at 1.89 to 2.09 Å.", "These energies put the crystal 31 meV per atom above its competing phases of other formulas, so it is taken as level with them, which narrows the chemical potentials' range or fixes them.", "At a charge of −2 the defect can capture an electron from the conduction-band bottom, which frees 2.26 eV. The atoms then move, by 13.2 amu^½ Å in mass-weighted distance, and give 1.12 eV to phonons, so the emission peaks at 1.14 eV. Of that relaxation, 0.20 eV is the correction for the cell's size, mostly for the ions' polarisation beyond it. The motion and its forces are only those within the cell. Any error in HSE06's gap passes into these energies. So this capture's relaxation probably includes a step from one well to another, which one pair of parabolas doesn't describe, and no phonon energy, Huang–Rhys factor, barrier or width is given. This isn't the light of a transition within Ag's own d or f shells, which wasn't calculated. The electron is taken from its band's edge, though by this method it first traps itself in this crystal, by 0.39 eV, which would lower the zero-phonon line by as much. In our tests of an earlier version of this method in GaN, emission peaks were 0.15 to 0.9 eV too low, or 4 to 26% of its gap.", "Where Ag has a partly filled d or f shell, its levels are less sure, since r²SCAN misplaces such a shell. The spin isn't settled, since in the first supercell, with no unpaired electrons the charge of −1 lies only about 0.13 eV higher than with two.", "O₂ is taken as no richer than at 1000 K and 1 bar, and all else is at 0 K. With the Fermi level less than 1.45 eV below the conduction-band bottom its energy is below zero, so it would form until it had pushed the Fermi level back.", "The charges 0 and −2 are stable by 0.11 eV at most, which is within this method's error, so they may not all be stable. In such a compound of Pb and Ti, HSE06's gap may be too wide as well as too narrow, and the levels' depths err with it. The edges' error also passes into the formation energies of charged states, and of those with a shallow or localised carrier.", "The chemical potentials rest on energies at 0 K in r²SCAN, by our DFT code, of the elements, the host and any competing phases, each relaxed within its symmetry and searched for lower magnetic states in small cells. Those phases were picked from lists of known and predicted crystals by earlier calculations and learned potentials' estimates, so one may have been missed. Unmeasured cells that seem to be only the host with a little of the guest weren't counted."], "on HSE06": ["Our DFT code then relaxed the perfect cell and seven of the defect's structures in HSE06, on the same lattice. The perfect cell's atoms moved by up to 0.04 Å, which gained 0.07 eV, and the defect's structures were given the same moves beforehand. The valence-band top and the gap of 3.92 eV are HSE06's by our DFT code for the crystal's own cell, whose atoms were relaxed likewise, but on a k-mesh and with its symmetry kept. That widened the gap by 0.04 eV.", "At each structure's end our DFT code searched for a lower electronic state, with the net spin free. The atoms were held in that search, so it can miss a state that is lower only once they have moved. For the states that count it found none more than 0.03 eV lower.", "At a charge of −3 the defect was also relaxed from the structure and spin that it has in DD-RSH-CAM, which gave no clearly lower state that it holds tightly.", "With r²SCAN, VASP also relaxed the states that are stable or nearly so in a larger supercell, of 130 atoms whose images lie 12.8 Å apart, and corrected them likewise. That changed their energies by +0.01 eV at +1, −0.05 eV at 0, −0.10 eV at −1, −0.07 eV at −2 and −0.07 eV at −3. HSE06 wasn't run in that cell, and its energies at those charges are given the same changes. Any other charge takes the change of the nearest one that was repeated.", "As the Fermi level rises through the gap, the defect's charge goes from +1 to 0, then −1, then −2, then −3. (+1/0) lies 0.30 eV above the valence-band top and 3.62 eV below the conduction-band bottom. (0/−1) lies 0.42 eV above the valence-band top and 3.50 eV below the conduction-band bottom. (−1/−2) lies 1.08 eV above the valence-band top and 2.84 eV below the conduction-band bottom. (−2/−3) lies 1.28 eV above the valence-band top and 2.63 eV below the conduction-band bottom.", "Counting from the valence-band top, the study from r²SCAN's energies, in HSE06's gap of 3.88 eV on r²SCAN's structure, has (+1/0) at 0.60 eV; (0/−1) at 0.75 eV; (−1/−2) at 1.41 eV; (−2/−3) at 1.62 eV.", "At a charge of −3, it has 4 O at 2.09 to 2.44 Å, where Ti had 6 O at 1.87 to 2.11 Å (of which 2 O are now 2.84 to 2.88 Å away), and lies 0.7 Å off the site. At a charge of −2, with one unpaired electron and 52% of the atoms' spin on one Ag, it has 6 O at 2.11 to 2.38 Å, where Ti had 6 O at 1.87 to 2.11 Å. At a charge of −1, with two unpaired electrons and 42% of the atoms' spin on one Ag, it has 6 O at 2.11 to 2.13 Å, where Ti had 6 O at 1.87 to 2.11 Å.", "The defect's own relaxation in HSE06 gained 0.18 eV at +1, 0.15 eV at 0, 0.13 eV at −1, 0.11 eV at −2 and 0.11 eV at −3.", "At a charge of −2 the defect can capture an electron from the conduction-band bottom, which frees 2.63 eV. The atoms then move, by 13.1 amu^½ Å in mass-weighted distance, and give 1.52 eV to phonons, so the emission peaks at 1.12 eV. Of that relaxation, 0.31 eV is the correction for the cell's size, mostly for the ions' polarisation beyond it. The motion and its forces are only those within the cell. By the forces that set off that motion, the phonons' mean energy is 55 meV. That makes the band 0.68 eV wide at half its height in the cold, and 0.77 eV at 300 K. The two states' parabolas cross 0.21 eV up, which is the classical barrier to capture without light. Any error in HSE06's gap passes into these energies. Stiff modes rule the phonons' mean energy, and far softer ones the atoms' motion, so that Huang–Rhys factor can't be trusted. This isn't the light of a transition within Ag's own d or f shells, which wasn't calculated. This hybrid's light, as it's calculated here, wasn't checked against measurement.", "Where Ag has a partly filled d or f shell, its levels are less sure, since its starting structures and spins come from semilocal functionals, and a hybrid too can misplace such a shell.", "The charges 0 and −2 are stable by 0.10 eV at most, which is within this method's error, so they may not all be stable. In such a compound of Pb and Ti, HSE06's gap may be too wide as well as too narrow, and the levels' depths err with it."], "on DD-RSH-CAM": ["Our DFT code then relaxed the perfect cell and seven of the defect's structures in DD-RSH-CAM, on the same lattice. The perfect cell's atoms moved by up to 0.06 Å, which gained 0.17 eV, and the defect's structures were given the same moves beforehand. The valence-band top and the gap of 4.42 eV are DD-RSH-CAM's by our DFT code for the crystal's own cell, whose atoms were relaxed likewise, but on a k-mesh and with its symmetry kept. That widened the gap by 0.05 eV. DD-RSH-CAM's share of exact exchange falls from 100% at short range to 16% at long range, which is the inverse of the crystal's electronic permittivity, and is half way between at 0.3 Å. Where a band edge is made of d levels whose shell isn't full, DD-RSH-CAM's gap can be far too wide: by 1 to 3 eV in the monoxides from MnO to NiO (Liu et al., 2020, J. Phys.: Condens. Matter 32, 015502). In our tests it is 0.7 eV too wide in TiO₂, whose shell is empty, and in LiCoO₂, whose cobalt has no moment, it is 6.5 eV where HSE06 gives 4.2.", "At each structure's end our DFT code searched for a lower electronic state, with the net spin free. The atoms were held in that search, so it can miss a state that is lower only once they have moved. For the states that count it found none more than 0.03 eV lower.", "At a charge of −3 the defect was also relaxed from the structure and spin that it has in HSE06, which gave no clearly lower state that it holds tightly.", "With r²SCAN, VASP also relaxed the states that are stable or nearly so in a larger supercell, of 130 atoms whose images lie 12.8 Å apart, and corrected them likewise. That changed their energies by +0.01 eV at +1, −0.05 eV at 0, −0.10 eV at −1, −0.07 eV at −2 and −0.07 eV at −3. DD-RSH-CAM wasn't run in that cell, and its energies at those charges are given the same changes. Any other charge takes the change of the nearest one that was repeated.", "As the Fermi level rises through the gap, the defect's charge goes from +1 to −1, then −2, then −3. (+1/−1) lies 0.24 eV above the valence-band top and 4.18 eV below the conduction-band bottom. It takes more than one electron at once, but there the charge 0 lies 0.03 eV higher, so near that a negative U isn't shown. (−1/−2) lies 1.14 eV above the valence-band top and 3.27 eV below the conduction-band bottom. (−2/−3) lies 1.42 eV above the valence-band top and 3.00 eV below the conduction-band bottom.", "Counting from the valence-band top, the study from r²SCAN's energies, in HSE06's gap of 3.9 eV, has (+1/0) at 0.60 eV; (0/−1) at 0.75 eV; (−1/−2) at 1.41 eV; (−2/−3) at 1.62 eV. That puts (+1/0) 3.28 eV, (0/−1) 3.13 eV, (−1/−2) 2.47 eV and (−2/−3) 2.26 eV below HSE06's conduction-band bottom.", "The defect's own relaxation in DD-RSH-CAM gained 0.30 eV at +1, 0.30 eV at 0, 0.35 eV at −1, 0.33 eV at −2 and 0.35 eV at −3.", "At a charge of −2 the defect can capture an electron from the conduction-band bottom, which frees 3.00 eV. The atoms then move, by 12.6 amu^½ Å in mass-weighted distance, and give 1.50 eV to phonons, so the emission peaks at 1.51 eV. Of that relaxation, 0.30 eV is the correction for the cell's size, mostly for the ions' polarisation beyond it. The motion and its forces are only those within the cell. By the forces that set off that motion, the phonons' mean energy is 57 meV. That makes the band 0.69 eV wide at half its height in the cold, and 0.77 eV at 300 K. The two states' parabolas cross 0.38 eV up, which is the classical barrier to capture without light. Any error in DD-RSH-CAM's gap passes into these energies. Stiff modes rule the phonons' mean energy, and far softer ones the atoms' motion, so that Huang–Rhys factor can't be trusted. This isn't the light of a transition within Ag's own d or f shells, which wasn't calculated. This hybrid's light, as it's calculated here, wasn't checked against measurement.", "Where Ag has a partly filled d or f shell, its levels are less sure, since its starting structures and spins come from semilocal functionals, and a hybrid too can misplace such a shell."]}, "run_times": ["HSE06 single point, with a search for lower states, in our DFT code, 2 runs (60 atoms): 183 to 232 s each on 8 vCPUs (AMD EPYC, Intel Xeon).", "HSE06 relaxation, with a search for lower states, in our DFT code, 10 runs (60 atoms): 218 to 1,925 s each on 8 vCPUs (AMD EPYC, Intel Xeon).", "HSE06 band edges of the host in our DFT code (10 atoms): 26 s on 16 vCPUs (AMD EPYC).", "HSE06 relaxation of the host's own cell in our DFT code (10 atoms): 149 s on 8 vCPUs (Intel Xeon).", "HSE06 band edges of the host in our DFT code (10 atoms): 80 s on 8 vCPUs (Intel Xeon).", "DD-RSH-CAM single point, with a search for lower states, in our DFT code, 2 runs (60 atoms): 429 to 562 s each on 8 vCPUs (AMD EPYC, Intel Xeon).", "DD-RSH-CAM relaxation, with a search for lower states, in our DFT code, 10 runs (60 atoms): 348 to 3,591 s each on 8 vCPUs (AMD EPYC, Intel Xeon).", "DD-RSH-CAM band edges of the host in our DFT code (10 atoms): 46 s on 16 vCPUs (AMD EPYC).", "DD-RSH-CAM relaxation of the host's own cell in our DFT code (10 atoms): 126 s on 8 vCPUs (AMD EPYC).", "DD-RSH-CAM band edges of the host in our DFT code (10 atoms): 94 s on 8 vCPUs (AMD EPYC).", "HSE06 single point of a reference in our DFT code, 2 runs (1 to 2 atoms): 16 to 37 s each on 8 vCPUs (AMD EPYC).", "r²SCAN single point, with a search for lower states, in our DFT code, 6 runs (60 atoms): 42 to 238 s each on 8 vCPUs (AMD EPYC, Intel Xeon).", "r²SCAN single point of a reference in our DFT code, 2 runs (1 to 2 atoms): 4 to 6 s each on 8 vCPUs (AMD EPYC).", "G₀W₀ of the host in our DFT code (10 atoms): 34 s on 16 vCPUs (Intel Xeon).", "G₀W₀ of a doped supercell in our DFT code, 2 runs (60 atoms): 93 to 121 s each on 16 vCPUs (Intel Xeon)."]}